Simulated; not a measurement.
{"formula": "HfMn3P2", "space_group": "C2/m", "property": "electric field gradients and quadrupole couplings", "method": {"name": "r²SCAN", "program": "dft", "known_error": "In our tests on 74 crystals, none a known magnet or with a U, 83 quadrupole couplings lay typically 10% from the measured ones, but small ones can be far off, and in four salts with nearly degenerate d orbitals Fe's Mössbauer splittings were mostly 1.6 to 3 times too large."}, "notes": ["The gradients are for atoms at rest. Vzz is the tensor's principal value of largest size. A coupling is the size of eQVzz/h, for the isotope's tabulated quadrupole moment Q (Stone, IAEA, INDC(NDS)-0833, 2021). A site's number counts its element's sites in the structure's order.", "Spin–orbit coupling is left out, which can move the gradients at and beside Hf. In our tests it moved some heavy elements' by next to nothing, and Bi's in Bi₂Se₃ by over half.", "The gradients are those of the magnetic state, whose order, uneven filling of the orbitals or slight distortion can give a site a gradient or an asymmetry that the structure's symmetry forbids. Where it makes a site's atoms differ, the largest is given. An NQR line leaves out the hyperfine field of that order, which would split it.", "The remaining notes are on the crystal's structure and ground state.", "r²SCAN can give a metal moments that are too large, or that the real one lacks, and can choose the wrong order."], "structure": {"cell": {"a": 15.33, "b": 3.517, "c": 9.301, "beta": 106.67}, "sites": [["Hf", "2a", 0, 0, 0], ["Hf", "4i", 0.151, 0, 0.6979], ["Mn", "2d", 0, 0.5, 0.5], ["Mn", "4i", 0.0444, 0, 0.3458], ["Mn", "4i", 0.2143, 0, 0.3996], ["Mn", "4i", 0.321, 0, 0.0309], ["Mn", "4i", 0.3809, 0, 0.7897], ["P", "4i", 0.2033, 0, 0.1478], ["P", "4i", 0.3599, 0, 0.528], ["P", "4i", 0.4583, 0, 0.2079]], "relaxed_in": "r²SCAN", "starting_structure": "a calculated one from the Alexandria database"}, "values": {"sites": {"Hf1": {"Vzz_1e21_V_per_m2": 24.2, "asymmetry": 0.31, "isotope": "177Hf", "quadrupole_coupling_size_MHz": 1968, "highest_NQR_line_MHz": 418}, "Hf2": {"Vzz_1e21_V_per_m2": -4.59, "asymmetry": 0.41, "isotope": "177Hf", "quadrupole_coupling_size_MHz": 374, "highest_NQR_line_MHz": 78.7}, "Mn1": {"Vzz_1e21_V_per_m2": 6.16, "asymmetry": 0.01, "Vzz_axis": "at 77° to its shortest bond (to P)", "isotope": "55Mn", "quadrupole_coupling_size_MHz": 49.1, "highest_NQR_line_MHz": 14.7}, "Mn2": {"Vzz_1e21_V_per_m2": -4.18, "asymmetry": 0.39, "Vzz_axis": "at 79° to its shortest bond (to P)", "isotope": "55Mn", "quadrupole_coupling_size_MHz": 33.4, "highest_NQR_line_MHz": 9.72}, "Mn3": {"Vzz_1e21_V_per_m2": -2.76, "asymmetry": 0.46, "Vzz_axis": "towards a neighbouring P", "isotope": "55Mn", "quadrupole_coupling_size_MHz": 22.0, "highest_NQR_line_MHz": 6.36}, "Mn4": {"Vzz_1e21_V_per_m2": 1.14, "asymmetry": 0.52, "Vzz_axis": "along b", "isotope": "55Mn", "quadrupole_coupling_size_MHz": 9.09, "highest_NQR_line_MHz": 2.6}, "Mn5": {"Vzz_1e21_V_per_m2": 2.85, "asymmetry": 0.21, "Vzz_axis": "towards a neighbouring P", "isotope": "55Mn", "quadrupole_coupling_size_MHz": 22.7, "highest_NQR_line_MHz": 6.75}, "P1": {"Vzz_1e21_V_per_m2": 3.2, "asymmetry": 0.07}, "P2": {"Vzz_1e21_V_per_m2": -2.4, "asymmetry": 0.32}, "P3": {"Vzz_1e21_V_per_m2": 2.97, "asymmetry": 0.18}}}, "ground_state": {"method": "r²SCAN", "program": "dft", "energy_above_hull_meV_per_atom": 85, "magnetic_order": "ferrimagnetic"}, "notes_on_the_results": {"notes": ["By Löwdin's projections, Mn1's d orbitals hold 5.94 electrons, and dxy + dx²−y² − (dxz + dyz)/2 − dz² is +0.08, with z along the axis of Vzz; Mn2's d orbitals hold 5.95 electrons, and dxy + dx²−y² − (dxz + dyz)/2 − dz² is −0.12, with z along the axis of Vzz; Mn5's d orbitals hold 5.94 electrons, and dxy + dx²−y² − (dxz + dyz)/2 − dz² is +0.05, with z along the axis of Vzz. These counts move charge from anions to cations, so they compare only between sites with like neighbours, and to about 0.03 electron. A positive imbalance makes Vzz more positive, but uneven p orbitals, which aren't counted, often outweigh it.", "At Hf1, Hf2, P1, P2 and P3, a coarser mesh of k-points may change the gradient by up to a quarter, or by 0.04 × 10²¹ V/m² where it is small."]}, "run_times": {"this_property": ["r²SCAN single point with electric field gradients, 2 runs (18 atoms, spin-polarised): 2.2 min (432 k-points) and 5.1 min (960 k-points) on 16 vCPUs (Intel Xeon).", "r²SCAN single point (18 atoms, 432 k-points, spin-polarised): 3.0 min on 16 vCPUs (Intel Xeon).", "Together these used 2.7 vCPU-hours."]}}